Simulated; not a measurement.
{"formula": "Sb2(SO4)3", "space_group": "P2_1/c", "property": "relaxed structure and formation energy", "method": {"name": "r²SCAN", "program": "dft", "known_error": "On oxides and halides in our tests, it missed measured formation enthalpies by 0.07 eV per atom and volumes by 1% on average. Its competing phases and elements may have used any of our builds. Put on one zero, their energies agreed within 0.13 meV per atom in nine of ten, but about one magnetic run in fifty ended in another state."}, "notes": ["The values with spin–orbit coupling rest on a further run, with no atom moved. All the others leave it out.", "The hull is built from a list of measured and predicted phases of these elements, in the same method. Most of those were relaxed by a learned potential and then loosely by DFT, which in a few left the potential's cell as it was.", "A label such as Sb1 counts that element's sites, in the structure's order.", "A crystal with this formula and space group has been made, but this one began from another, predicted structure, and needn't have the same arrangement of atoms.", "The formation energy is relative to rhombohedral Sb, orthorhombic S₈ and O₂ molecules.", "The gap in r²SCAN is typically 20 to 30% too narrow, by our tests.", "With spin–orbit coupling a gap in r²SCAN is usually too narrow, so it needn't be nearer the real one than the gap without."], "caution": "Some of these results are doubtful; see the notes after them.", "structure": {"cell": {"a": 8.447, "b": 9.516, "c": 14.452, "beta": 119.21}, "sites": [["Sb", "4e", 0.1568, 0.0122, 0.392], ["Sb", "4e", 0.3253, 0.5436, 0.5998], ["S", "4e", 0.0027, 0.1332, 0.1285], ["S", "4e", 0.2423, 0.5685, 0.1298], ["S", "4e", 0.3973, 0.2223, 0.9698], ["O", "4e", 0.0029, 0.7245, 0.8379], ["O", "4e", 0.0941, 0.0368, 0.2205], ["O", "4e", 0.0932, 0.1221, 0.0635], ["O", "4e", 0.1086, 0.5682, 0.1727], ["O", "4e", 0.1908, 0.5772, 0.438], ["O", "4e", 0.1843, 0.0488, 0.5502], ["O", "4e", 0.2011, 0.2366, 0.4051], ["O", "4e", 0.2262, 0.7013, 0.0757], ["O", "4e", 0.4209, 0.5432, 0.2182], ["O", "4e", 0.4381, 0.131, 0.9006], ["O", "4e", 0.422, 0.1382, 0.0636], ["O", "4e", 0.4919, 0.6533, 0.9938]], "relaxed_in": "r²SCAN", "before_relaxation": {"source": "a calculated one from the Alexandria database", "space_group": "P2_1/c", "cell": {"a": 8.542, "b": 9.625, "c": 14.942, "beta": 120.31}, "sites": [["Sb", "4e", 0.1561, 0.004, 0.391], ["Sb", "4e", 0.3345, 0.5341, 0.6016], ["S", "4e", 0.0034, 0.1276, 0.1286], ["S", "4e", 0.2448, 0.5806, 0.1318], ["S", "4e", 0.4006, 0.2265, 0.9698], ["O", "4e", 0.0107, 0.7296, 0.8431], ["O", "4e", 0.0949, 0.0353, 0.221], ["O", "4e", 0.1025, 0.1197, 0.0703], ["O", "4e", 0.1135, 0.5595, 0.1729], ["O", "4e", 0.1877, 0.568, 0.4405], ["O", "4e", 0.1928, 0.0268, 0.5472], ["O", "4e", 0.2037, 0.2289, 0.4091], ["O", "4e", 0.2199, 0.7207, 0.0887], ["O", "4e", 0.4271, 0.5535, 0.2176], ["O", "4e", 0.4304, 0.1307, 0.9011], ["O", "4e", 0.4311, 0.1477, 0.065], ["O", "4e", 0.4825, 0.6519, 0.9975]]}}, "values": {"formation_energy_eV_per_atom": -1.378, "energy_above_hull_meV_per_atom": 6, "cohesive_energy_eV_per_atom": 4.2, "band_gap_eV": 4.96, "gap_is_direct": false, "least_direct_gap_eV": 5.01, "density_g_per_cm3": 3.48, "volume_Å3_per_atom": 14.91, "magnetic_order": "none", "formation_energy_with_spin_orbit_eV_per_atom": -1.372, "band_gap_with_spin_orbit_eV": 4.84, "least_direct_gap_with_spin_orbit_eV": 4.89, "dimensions_of_bonding": 3, "is_polar": false, "nearest_neighbours_Å": {"S–O": 1.44, "Sb–O": 2.03}, "neighbours": {"Sb1": "7 O (5 at 2.03 to 2.53 and 2 at 2.92 to 2.93 Å) [1 more O at 3.16 Å]", "Sb2": "6 O at 2.07 to 2.59 Å", "S1, S2 and S3": "4 O at 1.44 to 1.53 Å", "O1, O2, O3 and O8": "1 S at 1.45 to 1.48 Å and 1 Sb at 2.28 to 2.54 Å (S–O–Sb 123 to 146°)", "O4, O5, O6, O7, O10 and O11": "1 S at 1.49 to 1.53 Å and 1 Sb at 2.03 to 2.21 Å (S–O–Sb 114 to 140°)", "O9": "1 S at 1.44 Å and 1 Sb at 2.59 Å (S–O–Sb 160°)", "O12": "1 S at 1.44 Å and 2 Sb at 2.92 and 2.93 Å"}, "shortest_distances_of_other_pairs_Å": {"Sb–S": 3.09}, "lowest_mixture_of_other_formulas": [{"formula": "Sb2O(SO4)2", "space_group": "P4_12_12", "share_of_atoms": 0.574, "formation_energy_eV_per_atom": -1.409, "structure_is_from": "the Materials Project"}, {"formula": "Sb2S6O21", "space_group": "P-1", "share_of_atoms": 0.426, "formation_energy_eV_per_atom": -1.288, "structure_is_from": "the Materials Project"}], "energy_above_that_mixture_meV_per_atom": -20}, "measured": ["Measured: formation enthalpy -2402 kJ/mol (298 K).", "Measured: formation enthalpy -575.3 kcal/mol (298 K).", "Measured: formation enthalpy -574.2 kcal/mol (298 K).", "Measured: volume 12.96 Å³/atom (diffraction)."], "notes_on_the_results": {"notes": ["DFT reaches this structure both by itself and after a learned potential has taken the relaxation's first steps. No distortion of lower symmetry was looked for, except any that an order of spins or orbitals brings, so the crystal may be unstable against one.", "Through its 7 O, Sb1 shares edges with 1 Sb and 1 S, and corners with 5 S. Through its 6 O, Sb2 shares corners with 6 S. Through their 4 O, S1 and S2 each share corners with 4 Sb. Through its 4 O, S3 shares an edge with 1 Sb, and corners with 3 Sb.", "The crystal lies 6 meV per atom above another structure of this formula, one from OQMD in space group P2_1/c too but with its atoms arranged differently. That structure has a formation energy of −1.384 eV per atom and 13.4 Å³ per atom, and is listed with 68 atoms in its primitive cell. On its own mesh of k-points, that structure's gap is 4.7 eV in r²SCAN.", "No moments survive from a start with parallel spins.", "The band gap is indirect, from the zone-boundary point k = (0.5, 0.5, 0) to a point near k = (0.4, 0, −0.46). The least direct gap lies at a point near k = (0.36, 0.07, −0.37). Here k is in the reciprocal axes of the conventional cell.", "Its band edges weren't searched for again with spin–orbit coupling, so its gap with that may be too wide."]}, "run_times": {"relaxation_and_ground_state": ["The learned potential PET-MAD, first guess at the structure, which DFT may not use (68 atoms): 38 s on 4 vCPUs (AMD EPYC).", "r²SCAN single point, 4 runs (68 atoms): from 18 s (40 k-points) to 44 s (12 k-points, spin-polarised) on 16 vCPUs, summing to 2.0 min.", "r²SCAN relaxation, 2 runs (68 atoms): 28 s (8 k-points, 10 steps) and 88 s (12 k-points, 9 steps) on 16 vCPUs (Intel Xeon).", "r²SCAN single point with band energies, 3 runs (68 atoms, 12 k-points): from 50 s (bands at 51 k-points) to 62 s (bands at 44 k-points) on 16 vCPUs (Intel Xeon), summing to 2.9 min.", "r²SCAN+SOC single point with band energies (68 atoms, 8 k-points, bands at 15 k-points): 94 s on 16 vCPUs (Intel Xeon).", "Together these used 2.3 vCPU-hours."]}}